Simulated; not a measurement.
{"formula": "CsNiNbO2F4", "space_group": "C2", "property": "refractive index and optical absorption", "method": {"name": "r²SCAN+U by independent particles, moved to HSE06's gap, without excitons, local fields, phonons or spin–orbit coupling", "program": "dft", "known_error": "We have no test on magnets, and in our tests on 54 other crystals with direct gaps over 1.2 eV, it missed the refractive index measured below the gap by 3% on average."}, "notes": ["In a magnet one shift for all transitions is crude, and those within an ion's own shell, which colour many such crystals, are missing.", "The onsets share the error of HSE06's gap. In our tests on 44 magnetic insulators of 3d metals, HSE06 missed the measured gap, mostly an edge of absorption, by 0.7 eV on average, and was usually too wide.", "The remaining notes are on the crystal's structure and ground state.", "In our tests on five chlorides and bromides, the gap in r²SCAN with a U was up to 1.5 eV too narrow. We have tested no fluoride, whose gap may be several eV too narrow.", "r²SCAN+U can choose the wrong magnetic order, or give one to a crystal that really has none."], "values": {"refractive_index_at_long_wavelengths": 1.71, "electronic_permittivity": 2.94, "refractive_index_at_589_nm": 1.74, "refractive_index_at_589_nm_by_polarisation": {"at 11° from c": 1.68, "along b": 1.71, "at 33° from a": 1.84}, "birefringence_at_long_wavelengths": 0.141, "birefringence_at_589_nm": 0.162, "abbe_number": 33, "onset_of_direct_absorption_at_1_per_μm_eV": 4.72, "onset_above_band_gap_eV": 0.18, "onset_of_direct_absorption_at_10_per_μm_eV": 5.28, "direct_absorption_at_589_nm_per_μm": 0, "efficiency_of_an_ideal_solar_cell_0.5_μm_thick_by_direct_absorption_percent": 0.0}, "structure": {"cell": {"a": 10.402, "b": 10.599, "c": 7.389, "beta": 134.72}, "sites": [["Cs", "2a", 0, 0, 0], ["Cs", "2b", 0, 0.2597, 0.5], ["Ni", "4c", 0.0007, 0.6202, 0.7519], ["Nb", "4c", 0.2427, 0.3778, 0.2602], ["O", "2a", 0, 0.3072, 0], ["O", "2b", 0, 0.9089, 0.5], ["O", "4c", 0.1894, 0.4966, 0.3683], ["F", "2a", 0, 0.6928, 0], ["F", "2b", 0, 0.5535, 0.5], ["F", "4c", 0.2014, 0.4887, 1.0034], ["F", "4c", 0.202, 0.7403, 0.8903], ["F", "4c", 0.2048, 0.7433, 0.5062]], "relaxed_in": "r²SCAN+U (U = 2.4 eV on Ni)", "starting_structure": "a calculated one from the Materials Project"}, "ground_state": {"method": "r²SCAN+U", "program": "dft", "energy_above_hull_meV_per_atom": 2, "magnetic_order": "antiferromagnetic"}, "notes_on_the_results": {"notes": ["Every transition is moved up by 0.98 eV, which makes the least direct gap 4.58 eV, as in HSE06. The band gap in HSE06 is 4.54 eV, and without phonons nothing is absorbed between the two.", "The transition across r²SCAN+U's least direct gap is weak: its Kane energy 2|p|²/m is 0.02 eV, as a mean over polarisations. Several states lie at each end, and the Kane energy is summed over those at one end. The first transition at that point whose mean Kane energy is 1 eV or more lies 1.14 eV higher.", "Some polarisation reaches 1 per μm at 4.63 eV, and at 5.05 eV all of them do, a spread of 0.43 eV. The first polarisation lies at 21° from a and the last at 18° from c, 84° apart.", "Up to 12 eV, the mean ε₂, smoothed by 0.1 eV, has peaks of 2.8 at 6.2 eV, 2.2 at 7.3 eV and 2.2 at 10.6 eV."]}, "run_times": {"this_property": ["HSE06 single point with band energies (36 atoms, 8 k-points, bands at 6 k-points, spin-polarised): 2.6 min on 16 vCPUs (Intel Xeon).", "r²SCAN+U single point with independent-particle optics (36 atoms, 64 k-points, 318 bands, k·p interpolation between the k-points, spin-polarised): 4.5 min on 16 vCPUs (Intel Xeon).", "r²SCAN+U single point with independent-particle optics (36 atoms, 64 k-points, 1 k-point for the optics, 106 empty bands, spin-polarised): 3.3 min on 16 vCPUs (Intel Xeon).", "Together these used 2.8 vCPU-hours."]}}